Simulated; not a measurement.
{"formula": "Mg0.625Zn0.375SiN2", "space_group": "Pna2_1", "property": "random alloy", "of": {"alloy": "Mg1-xZnxSiN2", "x": 0.375}, "method": {"name": "r²SCAN on a special quasirandom cell of 128 atoms, at 0 K and without the entropy of mixing; the gap is HSE06's without spin–orbit coupling, self-consistent on one k-point, plus what a dense mesh adds in the end members, and with degenerate band edges averaged", "program": "The DFT code, and icet 4.0 for the arrangement", "known_error": "In our tests on crystals other than halides to which it gave 4 to 6 eV, HSE06 missed 14 measured band gaps by 0.4 eV on average, nearly always too narrow, and 28 edges of absorption by as much, either way; in 15 alloys, mostly of tetrahedral semiconductors, its bowing was 0.2 eV off on average."}, "notes": ["The distances are means over each shared site's 4 nearest atoms.", "The formation energy is relative to hcp Zn, hcp Mg, diamond Si and N₂ molecules.", "Coordinates of k are in the reciprocal axes of the conventional cell."], "values": {"band_gap_eV": 5.19, "band_gap_with_spin_orbit_eV": 5.19, "gap_type": "indirect", "valence_top_at": "zone-boundary point k = (0, 0.5, 0.5)", "conduction_bottom_at": "Γ", "least_direct_gap_eV": 5.67, "bowing_at_this_x_eV": 0.36, "end_members_gaps_in_this_structure_eV": {"MgSiN2": 5.53, "ZnSiN2": 4.85}, "mixing_energy_meV_per_atom": -0.9, "interaction_parameter_eV_per_shared_site": -0.016, "formation_energy_eV_per_atom": -1.219, "density_g_per_cm3": 3.8, "volume_Å3_per_atom": 10.47, "volume_above_vegards_law_percent": 0.0, "mean_nearest_neighbour_distances_Å": {"Mg–N": 2.08, "Zn–N": 2.06}}, "structure": {"cell": {"a": 5.258, "b": 6.373, "c": 5.001}, "sites": [[{"Mg": 0.625, "Zn": 0.375}, "4a", 0.0838, 0.1233, 0], ["Si", "4a", 0.0709, 0.6253, 0.0077], ["N", "4a", 0.0516, 0.5966, 0.3542], ["N", "4a", 0.1092, 0.1545, 0.4158]], "relaxed_in": "r²SCAN", "starting_structure": "one between the relaxed MgSiN2 and ZnSiN2, both begun in the structure of MgSiN2, which is a calculated one from the Materials Project"}, "ground_state": {"method": "r²SCAN", "program": "dft", "energy_above_hull_meV_per_atom": 0}, "notes_on_the_results": {"notes": ["The structure is the supercell's average, in MgSiN2's symmetry, and the atoms lie up to 0.05 Å from its sites. A learned potential took the relaxation's first steps, and DFT finished it."]}, "run_times": {"this_property": ["r²SCAN single point, 2 runs (16 atoms): 9 s (72 k-points, spin-polarised) and 10 s (240 k-points) on 4 vCPUs (AMD EPYC).", "r²SCAN relaxation (16 atoms, 72 k-points, 5 steps): 9 s on 4 vCPUs (AMD EPYC).", "r²SCAN single point with band energies (16 atoms, 72 k-points, bands at 93 k-points): 6 s on 16 vCPUs (AMD EPYC).", "r²SCAN single point with band energies (16 atoms, 72 k-points, bands at 15 k-points): 9 s on 4 vCPUs (AMD EPYC).", "The learned potential PET-MAD, first guess at the structure, which DFT may not use (16 atoms): 13 s on 4 vCPUs (Intel Xeon).", "r²SCAN single point, 4 runs (16 atoms): from 10 s (240 k-points) to 17 s (72 k-points, spin-polarised) on 4 vCPUs (AMD EPYC), summing to 59 s.", "r²SCAN relaxation (16 atoms, 72 k-points, 4 steps): 9 s on 4 vCPUs (AMD EPYC).", "r²SCAN relaxation (128 atoms, 2×2×2 k-mesh, 4 steps): 54 s on 16 vCPUs (AMD EPYC).", "r²SCAN single point with band energies, 2 runs: 8 s (16 atoms, 72 k-points, bands at 93 k-points) and 16 s (128 atoms, 1 k-point, bands at 2 k-points) on 16 vCPUs (AMD EPYC).", "r²SCAN single point with band energies, 5 runs (16 atoms): from 7 s (8 k-points, bands at 4 k-points) to 15 s (72 k-points, bands at 25 k-points) on 4 vCPUs (AMD EPYC), summing to 56 s.", "The learned potential PET-MAD, relaxations of the shaken end members, with the choice of their supercell (128 atoms): 40 s on 4 vCPUs (Intel Xeon).", "HSE06 single point with band energies, 4 runs (16 atoms, bands at 4 k-points): from 12 s (36 k-points) to 17 s (8 k-points) on 16 vCPUs (AMD EPYC), summing to 59 s.", "icet and the learned potential PET-MAD, search for a special quasirandom structure, and its relaxation to start DFT from (128 atoms): 52 s on 4 vCPUs (Intel Xeon).", "r²SCAN+SOC single point with band energies, 2 runs (16 atoms, 8 k-points, bands at 4 k-points): 17 to 18 s each on 4 vCPUs (AMD EPYC).", "HSE06 single point with unfolded bands (128 atoms, 1 k-point, bands at 2 k-points): 12 min on 16 vCPUs (AMD EPYC).", "Together these used 4.1 vCPU-hours.", "Its runs, timed or not, include those on its pure end members."]}}